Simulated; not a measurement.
{"formula": "Sr2CrAmO6", "space_group": "P2_1/c", "property": "electric field gradients and quadrupole couplings", "method": {"name": "r²SCAN+U (U = 1 eV on Cr)", "program": "dft", "known_error": "In our tests on 74 crystals, none a known magnet or with a U, 83 quadrupole couplings lay typically 10% from the measured ones, but small ones can be far off, and in four salts with nearly degenerate d orbitals Fe's Mössbauer splittings were mostly 1.6 to 3 times too large."}, "notes": ["The gradients are for atoms at rest. Vzz is the tensor's principal value of largest size. A coupling is the size of eQVzz/h, for the isotope's tabulated quadrupole moment Q (Stone, IAEA, INDC(NDS)-0833, 2021). A site's number counts its element's sites in the structure's order.", "Spin–orbit coupling is left out, which can move the gradients at and beside Am. In our tests it moved some heavy elements' by next to nothing, and Bi's in Bi₂Se₃ by over half.", "The gradients are those of the magnetic state, whose order, uneven filling of the orbitals or slight distortion can give a site a gradient or an asymmetry that the structure's symmetry forbids. Where it makes a site's atoms differ, the largest is given. An NQR line leaves out the hyperfine field of that order, which would split it.", "The remaining notes are on the crystal's structure and ground state.", "Nearly all the compounds of Am from which the hull is built are copies of like elements' compounds, so a missing competing phase is likelier than usual.", "A partly filled 5f shell has several states in r²SCAN, and a calculation can end in one that is up to 0.1 eV per atom above the lowest, with another gap and another ranking of the magnetic orders. In our tests against measurement, r²SCAN bound trivalent americium too weakly, by about 0.8 eV for each Am atom, and tetravalent by 0.4. So it can make americium divalent where it really isn't.", "The ground state's moments on americium are the spins alone, without the orbital moments that spin–orbit coupling brings. In trivalent americium, the usual kind, the orbital moment cancels the spin, so americium may really have no moment.", "r²SCAN puts the filled 5f levels of americium too high and the empty ones too low, so the real gap may be much wider than r²SCAN's, as it was by 1.5 to 2 eV in our tests of three dioxides.", "r²SCAN+U can choose the wrong magnetic order, or give one to a crystal that really has none."], "caution": "Some of these results are doubtful; see the notes after them.", "values": {"sites": {"Sr": {"Vzz_1e21_V_per_m2": -4.47, "asymmetry": 0.56, "isotope": "87Sr", "quadrupole_coupling_size_MHz": 33.0, "highest_NQR_line_MHz": 5.35}, "Cr": {"Vzz_1e21_V_per_m2": -0.58, "asymmetry": 0.49, "isotope": "53Cr", "quadrupole_coupling_size_MHz": 2.12, "highest_NQR_line_MHz": 1.1}, "Am": {"Vzz_1e21_V_per_m2": null}, "O1": {"Vzz_1e21_V_per_m2": 4.64, "asymmetry": 0.02, "Vzz_axis": "towards a neighbouring Am", "isotope": "17O", "quadrupole_coupling_size_MHz": 2.87, "highest_NQR_line_MHz": 0.862}, "O2": {"Vzz_1e21_V_per_m2": 4.66, "asymmetry": 0.04, "Vzz_axis": "towards a neighbouring Am", "isotope": "17O", "quadrupole_coupling_size_MHz": 2.88, "highest_NQR_line_MHz": 0.865}, "O3": {"Vzz_1e21_V_per_m2": 4.72, "asymmetry": 0.12, "Vzz_axis": "towards a neighbouring Am", "isotope": "17O", "quadrupole_coupling_size_MHz": 2.92, "highest_NQR_line_MHz": 0.874}}}, "structure": {"cell": {"a": 5.726, "b": 5.728, "c": 9.884, "beta": 125.16}, "sites": [["Sr", "4e", 0.2425, 0.0288, 0.7486], ["Cr", "2a", 0, 0, 0], ["Am", "2d", 0.5, 0, 0.5], ["O", "4e", 0.1705, 0.2253, 0.4632], ["O", "4e", 0.2365, 0.7088, 0.463], ["O", "4e", 0.3108, 0.0135, 0.2408]], "relaxed_in": "r²SCAN+U (U = 1 eV on Cr)", "starting_structure": "a guess, made by putting other elements into another crystal's structure, with its cell estimated from like compounds, by learned potentials and a fit to DFT's volumes"}, "ground_state": {"method": "r²SCAN+U", "program": "dft", "energy_above_hull_meV_per_atom": 22, "magnetic_order": "ferromagnetic"}, "notes_on_the_results": {"notes": ["In 10²¹ V/m², Vzz comes out as +4.52 (asymmetry 0.87) at Am. That isn't given as a value, since the f shell may be partly filled, and this calculation can't be relied on for which of its orbitals are filled.", "By Löwdin's projections, O1's p orbital along the axis of Vzz holds 1.54 electrons, and the two across it 1.67 each on average; O2's p orbital along the axis of Vzz holds 1.54 electrons, and the two across it 1.67 each on average; O3's p orbital along the axis of Vzz holds 1.54 electrons, and the two across it 1.67 each on average. These counts move charge from anions to cations, so they compare only between sites with like neighbours, and to about 0.03 electron. In our tests an imbalance of under 0.2 electron followed the gradient poorly.", "Where the asymmetry is near 1, Vzz's sign and axis say little."]}, "run_times": {"this_property": ["r²SCAN+U single point with electric field gradients (20 atoms, 150 k-points, spin-polarised): 87 s on 16 vCPUs (Intel Xeon).", "r²SCAN+U single point (20 atoms, 150 k-points, spin-polarised): 82 s on 16 vCPUs (Intel Xeon).", "Together these used 45 vCPU-minutes."]}}